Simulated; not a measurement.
{"formula": "Ca3Ga4Ge4", "space_group": "C2/m", "property": "optical response and colour of a metal", "method": {"name": "r²SCAN", "program": "dft", "known_error": "In our tests on 21 metals, its reflectance near 633 nm missed the measured one by 4 percentage points in the median, but by 19 to 28 in copper, TiN and AuAl₂, and in an earlier test by 38 in VN."}, "notes": ["The spectrum is that of independent particles, without local fields or spin–orbit coupling. The free electrons' damping isn't calculated, but taken as 0.1 eV. The transitions between bands are smeared by 0.1 eV, and their lifetimes, which would smooth peaks and dips, are left out.", "A reflectance is a flat surface's at normal incidence, and the colour is that of its mirror reflection in daylight. They and ε are means over polarisations. The film is free-standing and has that mean ε, and the sunlight is AM1.5G. The sphere is far smaller than the wavelength, and a value for a range is a mean over photon energy.", "The lowest plasmon is taken as the first energy at which ε₁ rises through zero with an ε₂ under 2, or under 5 if that zero is sharp. The strongest peak of energy loss can lie far higher. Over 8 eV ε₁ often grazes zero, so the plasmon can be many eV wide, and another zero could have counted. Its energy hasn't been tested against measurement."], "values": {"unscreened_plasma_energy_of_free_electrons_eV": 3.4, "least_unscreened_plasma_energy_over_polarisations_eV": 2.31, "polarisation_of_plasmon_and_onset": "in the direction in which the crystal conducts best", "lowest_plasmon_eV": 13.83, "interband_onset_eV": null, "reflectance_percent": {"450 nm": 53, "550 nm": 50, "633 nm": 51, "650 nm": 51}, "permittivity_at_633_nm": {"ε1": 10, "ε2": 20}, "interband_ε2": {"0.5 eV": 39, "0.75 eV": 20, "1 eV": 19, "1.25 eV": 14, "1.5 eV": 14, "2 eV": 20, "3 eV": 22, "5 eV": 7.8}, "colour_CIELAB": {"L*": 76, "a*": 2, "b*": -1, "C*": 2}, "sunlight_absorbed_by_an_opaque_piece_percent": 48, "daylight_through_a_10_nm_film_percent": 22, "width_of_hyperbolic_range_eV": 0.0, "absorption_of_a_small_sphere_in_water_um2_per_um3": {"400 to 700 nm": 11, "700 to 1350 nm": 4.9}, "mean_interband_ε2_from_800_to_2500_nm": 19}, "structure": {"cell": {"a": 24.834, "b": 4.159, "c": 4.718, "beta": 98.86}, "sites": [["Ca", "2a", 0, 0, 0], ["Ca", "4i", 0.3578, 0, 0.8814], ["Ga", "4i", 0.0941, 0, 0.4962], ["Ga", "4i", 0.2461, 0, 0.2555], ["Ge", "4i", 0.1931, 0, 0.7048], ["Ge", "4i", 0.4523, 0, 0.3705]], "relaxed_in": "r²SCAN", "starting_structure": "a calculated one from the Alexandria database"}, "ground_state": {"method": "r²SCAN", "program": "dft", "energy_above_hull_meV_per_atom": 85, "magnetic_order": "none"}, "notes_on_the_results": {"notes": ["The free electrons' plasma energy is 3.40 eV (4.4 perpendicular to the ab plane, 3.2 along b and 2.3 along a). The plasmon is given for light polarised in the direction in which the crystal conducts best. That polarisation's ε₁ first rises through zero at 1.53 eV, but with an ε₂ of 16 that is too damped to count as a plasmon. The lowest zero that is sharp, or has little loss, is the plasmon at 13.83 eV.", "Up to 8 eV, the mean ε₂ of the transitions between bands has a local peak of 23 at 2.8 eV. For light polarised in the direction in which the crystal conducts best, the ε₂ of the transitions between bands is already over 1 at 0.3 eV, the lowest energy that is looked at, so no onset is given. A clear window, in which it stays under 1 just above the plasmon, is looked for only where the plasmon lies under 5 eV.", "At 633 nm, by axis, ε is −1.0 + 19i at 4° from c, 14 + 21i nearly perpendicular to the bc plane and 18 + 20i along b. Depending on the polarisation, the reflectance runs from 49 to 54%, a contrast of 5 points.", "The absorption of a small sphere of it in water has no strong, clear peak between 0.5 and 5 eV, but rises to 60 μm² per μm³ by 5 eV. The sphere's plasmon needs ε₁ near −3.5 and a small ε₂.", "From 0.35 eV to 1.53 eV, ε₁ is negative for one polarisation and positive for another, and that is the widest of several such stretches. But to count as hyperbolic it has to be larger in size than ε₂ in both, and no such range is 0.05 eV wide. Within that stretch it comes nearest at 1.24 eV, where ε is −12 + 21i at 3° from c and 14 + 9.5i along b.", "The remaining notes are on the crystal's structure and ground state.", "The crystal's relaxation began in space group P-1 with 11 atoms in the primitive cell, and ended within 0.03 Å of the higher symmetry of space group C2/m."]}, "run_times": {"this_property": ["r²SCAN single point with independent-particle optics (11 atoms, 270 k-points, 135-point k-mesh for the optics, 155 bands, k·p interpolation between the k-points): 76 s on 16 vCPUs (AMD EPYC)."]}}